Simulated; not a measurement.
{"formula": "Y3ScIr8", "space_group": "R3m", "property": "Mössbauer parameters", "of": {"nucleus": "193Ir"}, "method": {"name": "r²SCAN", "program": "dft", "known_error": "These runs use's own PAW data, which differ from the ground state's."}, "notes": ["Spin–orbit coupling is left out, which can move the gradients at and beside Ir. In our tests it moved some heavy elements' by next to nothing, and Bi's in Bi₂Se₃ by over half."], "caution": "The crystal's structure or ground state is in some doubt; see the notes after the results.", "structure": {"cell": {"a": 5.3, "c": 25.969}, "sites": [["Y", "3a", 0, 0, 0], ["Y", "3a", 0, 0, 0.126], ["Y", "3a", 0, 0, 0.5031], ["Sc", "3a", 0, 0, 0.6273], ["Ir", "3a", 0, 0, 0.3136], ["Ir", "3a", 0, 0, 0.8138], ["Ir", "9b", 0.1664, 0.8336, 0.8981], ["Ir", "9b", 0.1672, 0.8328, 0.3962]], "relaxed_in": "r²SCAN", "starting_structure": "a calculated one from the Alexandria database"}, "values": {"sites": {"Ir1": {"isomer_shift_mm_per_s": 1.09, "quadrupole_splitting_mm_per_s": -3.38, "Vzz_1e21_V_per_m2": -21.9, "asymmetry": 0, "Vzz_axis": "along c"}, "Ir2": {"isomer_shift_mm_per_s": 1.06, "quadrupole_splitting_mm_per_s": -3.4, "Vzz_1e21_V_per_m2": -22.1, "asymmetry": 0, "Vzz_axis": "along c"}, "Ir3": {"isomer_shift_mm_per_s": 1.06, "quadrupole_splitting_mm_per_s": -3.36, "Vzz_1e21_V_per_m2": -21.8, "asymmetry": 0.01, "Vzz_axis": "at 35° to its shortest bond (to Ir)"}, "Ir4": {"isomer_shift_mm_per_s": 1.09, "quadrupole_splitting_mm_per_s": -3.43, "Vzz_1e21_V_per_m2": -22.2, "asymmetry": 0.01, "Vzz_axis": "at 35° to its shortest bond (to Ir)"}}, "mean_isomer_shift_mm_per_s": 1.07}, "ground_state": {"method": "r²SCAN", "program": "dft", "energy_above_hull_meV_per_atom": 14, "magnetic_order": "none"}, "notes_on_the_results": {"notes": ["The parameters are for atoms at rest. Velocities are for the γ ray of 73 keV. The splitting has the sign of eQVzz, for the ground level's tabulated quadrupole moment Q of +751 mb (Stone, IAEA, INDC(NDS)-0833, 2021). A site's number counts its element's sites in the structure's order.", "By Löwdin's projections in the DFT code, Ir1's d orbitals hold 7.99 electrons, and dxy + dx²−y² − (dxz + dyz)/2 − dz² is +0.25, with z along the axis of Vzz; Ir2's d orbitals hold 8.00 electrons, and dxy + dx²−y² − (dxz + dyz)/2 − dz² is +0.25, with z along the axis of Vzz; Ir4's d orbitals hold 7.99 electrons, and dxy + dx²−y² − (dxz + dyz)/2 − dz² is +0.25, with z along the axis of Vzz. These counts move charge from anions to cations, so they compare only between sites with like neighbours, and to about 0.03 electron. A positive imbalance makes Vzz more positive, but uneven p orbitals, which aren't counted, often outweigh it.", "The isomer shift is against Ir metal, from the density at the nucleus by a straight line that is fitted to the measured shifts of 7 sites. So few sites make the known error itself unsure, and five of them are complex ions, which we calculated in salts of our own choice.", "The remaining notes are on the crystal's structure and ground state.", "Spin–orbit coupling takes the ground state's density of states at the Fermi level from 0.54 to 0.69 per eV per atom. So large a change may come from a sharp peak, and is then unreliable."]}, "run_times": {"this_property": ["r²SCAN single point with electric field gradients (12 atoms, 864 k-points): 80 s on 4 vCPUs (Intel Xeon).", "r²SCAN single point with electric field gradients on a coarser k-mesh as a check (12 atoms, 500 k-points): 50 s on 4 vCPUs (Intel Xeon).", "r²SCAN single point (12 atoms, 500 k-points): 98 s on 4 vCPUs (Intel Xeon).", "Together these used 15 vCPU-minutes."]}}